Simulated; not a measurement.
{"step": "NH3* → NH2* + H*", "face": "CoSi₂(110)", "about": "Part of a network of reactions for the thermal atomic layer deposition of CoSi2 on itself. The slab was cut from the crystal at rev-vdW-DF2's lattice (a = 5.349 Å), and is 7.6 Å thick, with its lowest 60% of atoms held and Co and Si outermost. In rev-vdW-DF2 its surface energy is 16% above that of the lowest face that was tried, (111), at chemical potentials midway between those of the film's equilibria with its two neighbouring solids. In rev-vdW-DF2's tests of this slab with Cl, CO and an adatom, a finer k-mesh than the energies' moved an energy of adsorption by up to 0.03 eV (1.8%), a wider cell (where the site was the same) by 0.02 eV (1.3%), and more held layers by 0.03 eV (1.8%), where the percentages are of those energies' mean size.", "method": "Plane-wave PAW DFT in our DFT code. rev-vdW-DF2 made the structures and vibrations, from starts that learned potentials proposed, and r²SCAN+rVV10, optB88-vdW and RPBE are single points on those structures. optB88-vdW is close kin to rev-vdW-DF2, so their agreement shows little, and RPBE has no dispersion, so it binds large fragments too weakly. A star marks what is adsorbed. Each fragment is alone in its cell on a clean face, where a film that grows is crowded and rough. Energies are electronic, with no zero-point energy unless they say so. The slab is Co30Si60, with its lowest 54 atoms held, in a cell of 1.21 nm² by 22.5 Å, with a dipole correction. Its k-mesh is 2×2 shifted for structures and 3×3 shifted for energies, which are extrapolated from a Gaussian smearing of 0.2 eV. Each energy had a search for lower electronic states. rev-vdW-DF2's also tested for a magnet, and the other methods have spin only where it found one. Wavenumbers are with the slab held still, so by the reduced mass the stretch of a bond to one of its atoms is too low, by up to about half where that atom is much the lighter. Reactants and products are each at their lowest found, and apart, from runs that aren't among those timed here. Free molecules and solids were relaxed in rev-vdW-DF2 too, in cells and meshes of their own, and each method has one cutoff for them and the slab. Atoms count as bonded within 1.22 times the sum of their covalent radii plus 0.1 Å, and hollows of different stacking aren't told apart.", "search": "The learned potential PET-MAD began 18 scans and 40 guesses with the bonds half made, and refined the lowest, which it also tried at 24 other places. Another learned potential climbed from 32 copies of the lowest tops. DFT tried 2 of the lowest paths, and a lower one may exist. Moves between sites and conformers are taken to be faster than the step. One calculator jumped between all these structures, which is the likely cause of any warning on its trajectory's energy.", "known_errors": ["Against 15 barriers of small molecules on Ru, Rh, Ir and NiAl, derived from measurements (three are those of functionals that match molecular beams, one of them RPBE), the mean absolute error was 0.41 eV (46% of the mean size) in rev-vdW-DF2, 0.50 (55%) in r²SCAN+rVV10, 0.35 (39%) in optB88-vdW and 0.16 (18%) in RPBE. On average rev-vdW-DF2 put the 7 from the gas 0.56 eV (77%) too low, the 5 splittings on the surface 0.29 eV (31%) too low and the 3 recombinations 0.28 eV (22%) too high. In rev-vdW-DF2, 29 differences between them of over 0.2 eV (0.87 on average) were 58% off, and 86% had the right sign. So rev-vdW-DF2 missed our pass mark (0.2 eV and 25%, with differences under 50% off and 85% right in sign). RPBE met it. Trends between faces are barely tested. No measured case had a halogen, a precursor or a large ligand, or was on Mo or a silicide.", "A random 162 steps were searched again on PET-MAD alone, about three times as hard and from another seed. In rev-vdW-DF2 its top was over 0.1 eV lower (about 14% of a typical barrier) in 24, and that much higher in 11. Only 10 of the lower ones were converged saddles that lead to the products, and those were at most 0.5 eV lower.", "As a test of the program alone, VASP made r²SCAN+rVV10 single points on the same structures for 1099 steps of smaller fragments without spin. Its barriers differed from our DFT code's by a mean 0.004 eV (0.6% of their mean size), and by at most 0.03."], "outcome": "The top is a saddle that was converged on DFT's forces, with a negative curvature along its mode. DFT relaxations from its two sides gave the structures before and after it. Those could stop at 0.05 eV/Å, so either may be a shelf and no true minimum.", "top_above_the_reactants_eV": {"rev-vdW-DF2": 1.01, "r²SCAN+rVV10": 0.92, "optB88-vdW": 1.1, "RPBE": 1.2, "range": "0.28 eV, 26% of their mean size (0.18 eV without RPBE)"}, "top_above_the_free_molecule_eV": {"rev-vdW-DF2": -0.02, "r²SCAN+rVV10": -0.21, "optB88-vdW": 0.05, "RPBE": 0.55, "range": "0.76 eV, 366% of their mean size (0.26 eV without RPBE)", "signs": "differ"}, "reaction_energy_eV": {"rev-vdW-DF2": -0.27, "r²SCAN+rVV10": -0.44, "optB88-vdW": -0.24, "RPBE": -0.08, "range": "0.36 eV, 140% of their mean size (0.20 eV without RPBE)", "signs": "agree"}, "rates": {"about": "By transition-state theory, at kT/h over the highest in free energy of the top and the two sides, with no tunnelling, diffusion or count of equivalent paths. Where two fragments meet, a constant is per site, and is to be multiplied by both coverages. The adsorbate's atoms vibrate harmonically on a rigid slab, with imaginary modes and those under 50 cm⁻¹ raised to that, which understates the entropy of what is loosely bound.", "°C": [200, 300, 400], "forward": {"rev-vdW-DF2_zero_point_change_to_the_top_eV": -0.19, "rev-vdW-DF2_prefactor_over_the_top_at_300_°C_per_s": "8.7e+11", "log10_rate_constant_per_s": {"rev-vdW-DF2": [3.1, 4.7, 5.8], "r²SCAN+rVV10": [4.1, 5.5, 6.5], "optB88-vdW": [2.2, 3.9, 5.1], "RPBE": [1.1, 3.0, 4.4], "range": [3.0, 2.5, 2.1], "range_without_RPBE": [1.9, 1.6, 1.4]}}, "backward": {"rev-vdW-DF2_zero_point_change_to_the_top_eV": -0.06, "rev-vdW-DF2_prefactor_over_the_top_at_300_°C_per_s": "1.1e+13", "log10_rate_constant_per_s": {"rev-vdW-DF2": [-0.1, 2.3, 3.9], "r²SCAN+rVV10": [-1.0, 1.5, 3.3], "optB88-vdW": [-0.7, 1.8, 3.5], "RPBE": [0.0, 2.3, 4.0], "range": [1.0, 0.8, 0.7], "range_without_RPBE": [0.9, 0.8, 0.6]}}, "from_the_gas": {"about": "Of an ideal gas that is trapped at every collision, and then either leaves or takes this step, on 15 sites a nm².", "collisions_per_site_and_s_at_10_Pa": [20000.0, 18000.0, 16000.0], "log10_chance_per_collision": {"rev-vdW-DF2": [-2.4, -2.5, -2.5], "r²SCAN+rVV10": [-0.5, -0.8, -1.1], "optB88-vdW": [-3.1, -3.1, -3.0], "RPBE": [-8.5, -7.5, -6.8], "range": [8.0, 6.7, 5.7], "range_without_RPBE": [2.6, 2.3, 1.9]}}}, "in_rev-vdW-DF2": {"apart": {"NH3*": "N to 1 Co", "H*": "H to 1 Co and 1 Si", "NH2*": "N to 2 Si"}, "along_the_path": {"before": {"eV_against_the_top_on_the_structures_mesh": -0.79, "parting_N1–H3_Å": 1.03, "bonded": "N to 1 Si"}, "top": {"eV_against_the_top_on_the_structures_mesh": 0.0, "parting_N1–H3_Å": 1.35, "bonded": "N to 1 Si; H to 1 Co"}, "after": {"eV_against_the_top_on_the_structures_mesh": -0.8, "parting_N1–H3_Å": 2.19, "bonded": "N to 1 Co and 1 Si; H to 1 Co and 1 Si"}}, "at_the_top": {"bonds_to_the_slab_Å": {"N1–Si(s)": [1.9], "H3–Co(s)": [1.71]}, "own_bonds_Å": {"N1–H2": 1.03, "N1–H3": 1.35, "N1–H4": 1.03}, "bader_charge_e": -0.38, "bader_charges_e": {"N1": -1.28, "H2": 0.39, "H3": 0.11, "H4": 0.4}, "work_function_eV": {"clean": 5.09, "with_it": 4.55}, "d_band_centre_of_the_bonded_atoms_when_clean_eV": -1.17, "largest_move_of_a_slab_atom_Å": 0.2, "wavenumbers_cm-1": "1204i 171 209 456 471 722 848 1044 1382 1483 3229 3394", "structure_Å": "N1 0.00 0.00 1.51; H2 -0.99 -0.16 1.77; H3 -0.19 1.29 1.17; H4 0.61 -0.11 2.33; Si(s) 0.56 -0.91 -0.06; Co(s) 1.06 1.44 0.01"}}, "notes": ["No barrier was sought between the gas and its adsorbed state."], "run_times": ["a search for a fragment's poses with the learned potential PET-MAD (94 atoms): 171 s on 16 vCPUs (AMD EPYC).", "a search for a step's saddles with the learned potential PET-MAD (94 atoms): 1,470 s on 16 vCPUs (Intel Xeon).", "rev-vdW-DF2 search for a saddle and its ends in our DFT code, with the learned potential PET-MAD choosing the steps (94 atoms): 944 s on 16 vCPUs (Intel Xeon).", "rev-vdW-DF2 relaxation of a slab in our DFT code (90 atoms): 25 s on 16 vCPUs (AMD EPYC).", "rev-vdW-DF2 single point on a slab in our DFT code, with a search for lower electronic states, 3 runs (90 to 94 atoms): 28 to 471 s each on 16 vCPUs (AMD EPYC, Intel Xeon).", "r²SCAN+rVV10 single point on a slab in our DFT code, with a search for lower electronic states, 2 runs (90 to 94 atoms): 134 to 234 s each on 16 vCPUs (AMD EPYC, Intel Xeon).", "optB88-vdW single point on a slab in our DFT code, with a search for lower electronic states, 2 runs (90 to 94 atoms): 46 s each on 16 vCPUs (AMD EPYC, Intel Xeon).", "RPBE single point on a slab in our DFT code, with a search for lower electronic states, 2 runs (90 to 94 atoms): 43 to 50 s each on 16 vCPUs (AMD EPYC, Intel Xeon).", "searches for saddles and their ends with a learned potential, and not DFT (94 atoms): 19 s on one shared H100.", "rev-vdW-DF2 force constants of an adsorbate by finite differences in our DFT code (94 atoms): 445 s on 16 vCPUs (Intel Xeon)."]}